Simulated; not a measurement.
{"series": "Permittivity and gap: Ruddlesden–Popper Srₙ₊₁TiₙO₃ₙ₊₁, as a (001) film at 0% biaxial strain", "what_changes": "n", "about": "These values are gathered from the members' own records, and the series may have further members that aren't given here. A pair of members is compared in the methods that have both. The methods disagree on it if two put it in opposite orders, each by more than any stated margin, and it's otherwise too close to tell if one is within that margin. Signs are counted likewise. A percentage is null where the mean size is within the margin. Agreement between methods doesn't show that they're right.", "quantities": [{"quantity": "1000 over the static permittivity normal to the film", "methods_and_checks": [{"for": ["1", "2", "3", "4"], "about": "DFT in VASP at 0 K, in small ordered cells, from structures that the learned potential PET-MAD proposed. Each functional has its own relaxations. A ferroelectric cell's permittivity is that of one frozen domain. So a dopant or strain that makes it more polar can lower it here, and yet raise it at room temperature, by bringing the Curie point nearer. No such permittivity has a check against measurements. Of the checks against measurements that bear on such cells, r²SCAN+rVV10 passed 2 and missed 3, as the members' records say."}, {"for": ["∞, the perovskite"], "about": "DFT in VASP at 0 K, in small ordered cells, from structures that the learned potential PET-MAD proposed. Each functional has its own relaxations. A ferroelectric cell's permittivity is that of one frozen domain. So a dopant or strain that makes it more polar can lower it here, and yet raise it at room temperature, by bringing the Curie point nearer. No such permittivity has a check against measurements. Of the checks against measurements that bear on such cells, r²SCAN+rVV10 passed 2 and missed 3, as the members' records say. Undoped SrTiO₃ is slightly ferroelectric here in r²SCAN+rVV10 and PBEsol, but not in the LDA, so a change that undoes this can raise its permittivity. The real crystal isn't polar even when cold, because of its ions' quantum motion, which is left out here."}]}, {"quantity": "1000 over the mean static permittivity"}, {"quantity": "the permittivity between fields of ±1 MV/cm normal to the film", "methods_and_checks": ["DFT in VASP at 0 K, in small ordered cells, from structures that the learned potential PET-MAD proposed. Each functional has its own relaxations. Of the checks against measurements that bear on such cells, r²SCAN+rVV10 passed none and missed 1, as the members' records say."], "agreement": {"margin": 7.4, "all methods": {"on_each_pair's_order": {"agree": 10, "disagree": 0}}, "LDA against r²SCAN+rVV10": {"on_each_pair's_order": {"agree": 10, "disagree": 0}, "mean_difference": -1.54, "mean_absolute_difference_as_percent_of_the_mean_size": 2.0}}}, {"quantity": "the gap, in eV", "methods_and_checks": ["DFT in VASP at 0 K, in small ordered cells, from structures that the learned potential PET-MAD proposed. Each functional has its own relaxations, but for the hybrids and any G₀W₀, which are on the r²SCAN+rVV10 structures. Of the checks against measurements that bear on such cells, HSE06 passed 1 and missed none, as the members' records say."], "agreement": {"margin": 0.02, "all methods": {"on_each_pair's_order": {"agree": 6, "disagree": 2, "too_close_to_tell": 2}}, "LDA against r²SCAN+rVV10": {"on_each_pair's_order": {"agree": 9, "disagree": 0, "too_close_to_tell": 1}, "mean_difference": -0.424, "mean_absolute_difference_as_percent_of_the_mean_size": 18.1}, "HSE06 against r²SCAN+rVV10": {"on_each_pair's_order": {"agree": 9, "disagree": 0, "too_close_to_tell": 1}, "mean_difference": 1.12, "mean_absolute_difference_as_percent_of_the_mean_size": 47.9}, "dielectric-dependent hybrid against r²SCAN+rVV10": {"on_each_pair's_order": {"agree": 7, "disagree": 1, "too_close_to_tell": 2}, "mean_difference": 1.2, "mean_absolute_difference_as_percent_of_the_mean_size": 51.4}}}]}